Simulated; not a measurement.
{"fragment": "SiCl4", "formula": "SiCl4", "covered_by": "PF3*, 6 in the cell, or 3.8 a nm²", "face": "IrSi(011)", "about": "Part of a network of reactions for the thermal atomic layer deposition of IrSi on itself. The slab was cut from the crystal at rev-vdW-DF2's lattice (a = 5.556, b = 3.295, c = 6.265 Å), and is 7.4 Å thick, with its lowest 50% of atoms held and Si outermost. In rev-vdW-DF2 it had the lowest surface energy, by only 1 to 3%, of 38 endings of 9 low-index faces that aren't polar, each in its smallest cell, at chemical potentials midway between those of the film's equilibria with its two neighbouring solids. In rev-vdW-DF2's tests of this slab with Cl, CO and an adatom, a finer k-mesh than the energies' moved an energy of adsorption by up to 0.03 eV (1.6%), and more held layers by 0.07 eV (4.1%), where the percentages are of those energies' mean size.", "method": "Plane-wave PAW DFT in our DFT code. rev-vdW-DF2 made the structures and vibrations, from starts that learned potentials proposed, and r²SCAN+rVV10, optB88-vdW and RPBE are single points on those structures. optB88-vdW is close kin to rev-vdW-DF2, so their agreement shows little. RPBE has no dispersion, so it binds large fragments too weakly, to the slab and to each other. A star marks what is adsorbed. Energies are electronic, with no zero-point energy unless they say so. PET-MAD ran with D3 dispersion. The slab is Ir48Si48, with its lowest 48 atoms held, in a cell of 1.57 nm² by 27.5 Å, with a dipole correction. Its k-mesh is 2×2 shifted for structures and 2×2 shifted for energies, which are extrapolated from a Gaussian smearing of 0.2 eV. Each energy had a search for lower electronic states. rev-vdW-DF2's also tested for a magnet, and the other methods have spin only where it found one. In a bond or a structure the slab's atoms are marked (s) and the layer's (l), and z is from the slab's highest atom under the layer alone. Atoms count as bonded within 1.22 times the sum of their covalent radii plus 0.1 Å, and hollows of different stacking aren't told apart. Wavenumbers are with the slab held still, so by the reduced mass the stretch of a bond to one of its atoms is too low, by up to about half where that atom is much the lighter. The layer is held still too, so the stretch of a heavy atom's bond to one of its light atoms can be several times too low. The layer's copies are spectators, and whatever the equation names is added to them. Every structure has that same count, which stay whole on the slab but are arranged anew, and its energy is taken against the layer alone, as its own search arranged it, which needn't be the lowest way. What is added can squeeze the spectators into the rest of a small cell, which can cost more than on a wide face at this coverage. Only a metal atom that is added, bare or in a complex, may bond to spectators, and not if one of its ligands is their like. Any other bond to one counts as another species, and so as another step. Whether such a layer would form, or last at a process's temperature, isn't tested here.", "the_layer_alone_in_rev-vdW-DF2": {"copies_by_their_bonds": {"P to 1 Ir": 6}}, "known_errors": ["Against 9 binding energies of H, O and small molecules on Ru, Rh and Ir, derived from measurements, the mean absolute error was 0.33 eV (29% of the mean size) in rev-vdW-DF2, 0.49 (43%) in r²SCAN+rVV10, 0.33 (29%) in optB88-vdW and 0.29 (25%) in RPBE. In rev-vdW-DF2, all of them were too strong. RPBE's error is mostly that of NH₃ and two alkanes, which it binds too weakly or not at all. In rev-vdW-DF2, 7 differences between them of over 0.2 eV (0.61 on average) were 25% off, and 100% had the right sign. So rev-vdW-DF2 missed our pass mark (0.2 eV and 25%, with differences under 50% off and 85% right in sign). Trends between faces are barely tested. No measured case had a halogen, a precursor or a large ligand, or was on Mo or a compound.", "That check is of clean faces. Among spectators only two values were checked, water's binding among O on Ru and CO's barrier to burning among O on Rh (with 0.44 of a layer, against the measured 0.5), and the mean absolute error was 0.18 eV (20% of the mean size) in rev-vdW-DF2, 0.33 (37%) in r²SCAN+rVV10, 0.18 (21%) in optB88-vdW and 0.27 (30%) in RPBE. These are too few for a pass.", "A lower arrangement may exist. A fragment that is no step's reactant has seldom had such a start.", "Of 161 random states and tops on covered faces, a search twice as long from another seed found one lower by over 0.1 eV for 29 (18%), by 1.12 eV at most, and only a higher one for 25. It found one for 1 of the 2 that had none.", "In 14 random cases with no spin in the narrower cells, VASP's r²SCAN+rVV10 gave the saddles' heights over their two ends within 0.008 eV of this program's on average (1.0% of their mean size), and 0.04 eV at worst."], "search": "The learned potential PET-MAD relaxed 56 starts, and then 32 changes to the lowest. The starts brought the free molecule down onto the layer or into a hole in it, or took its poses from the clean face, so a lower form may lie behind a barrier. Some were set aside, as a spectator broke up (15 starts). Another learned potential relaxed the lowest again. DFT relaxed 5 of the proposed structures.", "reaction": "SiCl4(g) → SiCl4*", "its_energy_eV": {"covered": {"rev-vdW-DF2": -0.41, "r²SCAN+rVV10": -0.5, "optB88-vdW": -0.6, "RPBE": 0.34, "range": "0.94 eV, 203% of their mean size (0.19 eV without RPBE)", "signs": "differ, but only by RPBE's"}, "clean": {"rev-vdW-DF2": -0.44, "r²SCAN+rVV10": -0.52, "optB88-vdW": -0.55, "RPBE": 0.28}}, "rise_from_the_clean_face_eV": {"rev-vdW-DF2": 0.03, "r²SCAN+rVV10": 0.03, "optB88-vdW": -0.06, "RPBE": 0.06, "range": "0.12 eV, of values near zero (0.09 eV without RPBE)", "signs": "differ, but only by RPBE's"}, "in_rev-vdW-DF2": {"bonded": "it lies clear of the slab", "bonded_on_the_clean_face": "no bond to the slab", "bonds_to_the_slab_Å": "none, and the nearest contact is 3.90 Å", "own_bonds_Å": {"Cl1–Si2": 2.04, "Si2–Cl3": 2.04, "Si2–Cl4": 2.04, "Si2–Cl5": 2.03}, "bader_charge_e": 0.03, "bader_charges_e": {"Cl1": -0.71, "Si2": 2.87, "Cl3": -0.71, "Cl4": -0.71, "Cl5": -0.71}, "work_function_eV": {"the_layer_alone": 5.29, "with_it": 5.23}, "wavenumbers_cm-1": "13 20 30 35 48 56 139 147 206 208 209 394 577 585 590", "to_the_nearest_spectators_Å": ["Cl1–F(l) 3.18", "Cl3–F(l) 3.31", "Cl1–F(l) 3.37"], "structure_Å": "Cl1 0.00 0.00 3.44; Si2 -0.29 -1.64 4.62; Cl3 -0.46 -3.32 3.46; Cl4 -1.99 -1.40 5.70; Cl5 1.31 -1.86 5.86; F(l) -3.01 -0.30 2.45; F(l) 0.20 -6.33 2.28; F(l) 0.40 3.17 2.37"}, "run_times": ["a search for a fragment's layers with the learned potential PET-MAD (144 atoms): 4,819 s on 16 vCPUs (AMD EPYC).", "anneals by molecular dynamics, and relaxations with a learned potential, and not DFT (120 atoms): 139 s on one shared H100.", "relaxations with a learned potential, and not DFT, 2 runs (120 to 125 atoms): 2 s each on one shared H100.", "rev-vdW-DF2 relaxation of a slab in our DFT code, 9 runs (120 to 125 atoms): 153 to 1,062 s each on 16 vCPUs (AMD EPYC, Intel Xeon).", "rev-vdW-DF2 single point on a slab in our DFT code, with a search for lower electronic states, 4 runs (120 to 125 atoms): 55 to 897 s each on 16 vCPUs (AMD EPYC, Intel Xeon).", "a search for a fragment's poses with the learned potential PET-MAD (101 atoms): 431 s on 16 vCPUs (AMD EPYC).", "a search for a fragment's poses among spectators with the learned potential PET-MAD (125 atoms): 427 s on 16 vCPUs (AMD EPYC).", "r²SCAN+rVV10 single point on a slab in our DFT code, with a search for lower electronic states, 2 runs (120 to 125 atoms): 175 to 240 s each on 16 vCPUs (AMD EPYC).", "optB88-vdW single point on a slab in our DFT code, with a search for lower electronic states, 2 runs (120 to 125 atoms): 74 to 84 s each on 16 vCPUs (AMD EPYC, Intel Xeon).", "RPBE single point on a slab in our DFT code, with a search for lower electronic states, 2 runs (120 to 125 atoms): 39 to 57 s each on 16 vCPUs (AMD EPYC).", "rev-vdW-DF2 force constants of an adsorbate by finite differences in our DFT code (125 atoms): 872 s on 16 vCPUs (AMD EPYC)."]}